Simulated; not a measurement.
{"material": "β-Al₀.₇₅Ga₁.₂₅O₃/β-Al₁.₅In₀.₅O₃ on β-Al₀.₇₅Ga₁.₂₅O₃(001)", "family": "junctions of β-Ga₂O₃'s alloys", "design": {"substrate": "beta-Al0.75Ga1.25O3", "face": "001", "first": "beta-Al0.75Ga1.25O3", "second": "beta-Al1.5In0.5O3"}, "junction": "β-Al₀.₇₅Ga₁.₂₅O₃/β-Al₁.₅In₀.₅O₃ on β-Al₀.₇₅Ga₁.₂₅O₃(001)", "structure": "β-gallia", "substrate": "β-Al₀.₇₅Ga₁.₂₅O₃", "face": "(001)", "method": {"program": "dft", "version": "0.2.0 for most permittivities and relaxations of superlattices", "settings": "PAW at 520 eV. Each layer is relaxed in r²SCAN as a strained bulk crystal. Its band edges are those of a dielectric-dependent hybrid, which is PBE0 with its share of exact exchange set once to the inverse of the layer's electronic permittivity in r²SCAN. r²SCAN adds the shifts from a finer k-mesh and from spin–orbit coupling. The potentials at the atoms of an r²SCAN superlattice line up the two layers, whose middles are held while the interfaces relax, and the barriers are the mean of its two interfaces'."}, "check_against_measurements": {"summary": "The barrier for electrons was compared with 10 measured junctions of β-(Al,Ga)₂O₃ on β-Ga₂O₃ (Bhuiyan et al., 2020, 2021 and 2023; Wakabayashi et al., 2018), each a valence offset from photoemission plus measured gaps, with up to 52% Al, which was rounded to eighths. Its mean error was 0.07 eV in a value and 0.12 eV in a change between two junctions, but nine of the ten come from one laboratory and are uncertain by 0.15 to 0.2 eV, and four are on (100), which isn't offered here since its calculated value depends by up to 0.2 eV on where the alloy's cell is cut. The barrier for holes, on which the type of alignment rests, failed its check, and the face's effect, alloys with In or more Al, other substrates and the gaps are unchecked.", "properties": {"barrier for electrons": {"bar": "met", "least_change_taken_as_resolved": "0.2 eV"}}, "failed": {"barrier for holes": "an error in a change of 0.133 eV, against a bar of 0.06 and 0.125 for predicting no change"}}, "warnings": "An alloy is one small ordered cell, the interfaces are undoped, and the atoms don't vibrate. Whether a layer could be grown, or would relax its strain, separate or take another structure, is untested.", "definitions": "The barrier for electrons is the second layer's conduction edge less the first's, and that for holes is the first's valence edge less the second's. Of the four methods, the last is the result, and the only one that the check against measurements speaks of. The substrate only sets the lattice in the plane. Strain is positive under tension, against a lattice that in an alloy is interpolated linearly between calculated ones.", "barriers_from_the_first_layer_into_the_second_eV": {"r²SCAN": {"electrons": 0.139, "holes": -0.067}, "HSE06": {"electrons": 0.047, "holes": -0.048}, "dielectric-dependent hybrid": {"electrons": 0.11, "holes": 0.1}, "that hybrid with spin–orbit coupling": {"electrons": 0.111, "holes": 0.101}}, "calculated_alignment": "straddling (type I)", "layers": [{"material": "β-Al₀.₇₅Ga₁.₂₅O₃", "is_an_ordered_model_of_an_alloy": true, "strains_along_the_cell_vectors_in_the_plane_percent": [0.0, 0.0], "principal_strains_in_the_plane_percent": [-0.0, 0.0], "strain_along_the_growth_percent": -0.12, "mean_bonds_A": {"Al–O": 1.936, "Ga–O": 1.987, "Ga–O in tetrahedra": 1.843}, "electronic_permittivity_r2scan": 3.45, "share_of_exact_exchange": 0.29, "orbitals_of_the_edges_r2scan": {"valence": {"O 2p": 0.98, "Ga 4p": 0.008}, "conduction": {"O 2s": 0.309, "O 2p": 0.052, "Al 3s": 0.131, "Ga 4s": 0.496, "Ga 4p": 0.011}}, "gap_eV": {"r²SCAN": 3.657, "HSE06": 4.79, "dielectric-dependent hybrid": 5.936, "that hybrid with spin–orbit coupling": 5.937}, "structure_before_relaxing_A": {"symbols": ["O", "O", "O", "O", "O", "O", "O", "O", "O", "O", "O", "O", "Al", "Al", "Al", "Ga", "Ga", "Ga", "Ga", "Ga"], "cell": [[12.086, 0.0, 0.0], [0.0, 2.991, 0.0], [-1.378429, 0.0, 5.569971]], "positions": [[1.842563, 0.0, 0.612697], [7.885563, 1.4955, 0.612697], [5.6404, 0.0, 1.431483], [11.6834, 1.4955, 1.431483], [9.392749, 0.0, 2.434077], [3.349749, 1.4955, 2.434077], [1.314823, 0.0, 3.135894], [7.357823, 1.4955, 3.135894], [5.067172, 0.0, 4.138489], [-0.975828, 1.4955, 4.138489], [8.865009, 0.0, 4.957274], [2.822009, 1.4955, 4.957274], [7.543933, 0.0, 1.748971], [1.500933, 1.4955, 1.748971], [3.163638, 0.0, 3.821], [9.206638, 1.4955, 3.821], [10.715682, 0.0, 1.141844], [4.672682, 1.4955, 1.141844], [-0.008111, 0.0, 4.428127], [6.034889, 1.4955, 4.428127]]}, "structure_after_relaxing_A": {"symbols": ["O", "O", "O", "O", "O", "O", "O", "O", "O", "O", "O", "O", "Al", "Al", "Al", "Ga", "Ga", "Ga", "Ga", "Ga"], "cell": [[12.086, 0.0, 0.0], [0.0, 2.991, 0.0], [-1.407807, 0.0, 5.5634]], "positions": [[1.835889, -0.0, 0.670861], [7.821627, 1.4955, 0.634397], [5.668664, 0.0, 1.426288], [11.758487, 1.4955, 1.457143], [9.334858, -0.0, 2.393443], [3.313077, 1.4955, 2.437972], [1.347938, 0.0, 3.127194], [7.315649, 1.4955, 3.090827], [4.972767, -0.0, 4.112704], [-0.989107, 1.4955, 4.137924], [8.827507, -0.0, 4.968665], [2.811166, 1.4955, 4.903993], [7.50264, 0.0, 1.741779], [1.508095, 1.4955, 1.780607], [3.153061, 0.0, 3.79119], [9.191885, 1.4955, 3.804368], [10.735992, 0.0, 1.164483], [4.650844, 1.4955, 1.124134], [0.026478, 0.0, 4.449962], [5.99441, 1.4955, 4.41607]]}}, {"material": "β-Al₁.₅In₀.₅O₃", "is_an_ordered_model_of_an_alloy": true, "strains_along_the_cell_vectors_in_the_plane_percent": [-1.6, -1.45], "principal_strains_in_the_plane_percent": [-1.6, -1.45], "strain_along_the_growth_percent": 1.58, "mean_bonds_A": {"In–O": 2.127, "Al–O": 1.954, "Al–O in tetrahedra": 1.766}, "electronic_permittivity_r2scan": 3.21, "share_of_exact_exchange": 0.311, "orbitals_of_the_edges_r2scan": {"valence": {"O 2s": 0.005, "O 2p": 0.971, "Al 3p": 0.017}, "conduction": {"O 2s": 0.283, "O 2p": 0.098, "In 5s": 0.323, "In 5p": 0.022, "Al 3s": 0.265, "Al 3p": 0.009}}, "gap_eV": {"r²SCAN": 3.729, "HSE06": 4.789, "dielectric-dependent hybrid": 6.146, "that hybrid with spin–orbit coupling": 6.148}, "structure_before_relaxing_A": {"symbols": ["O", "O", "O", "O", "O", "O", "O", "O", "O", "O", "O", "O", "In", "Al", "In", "Al", "Al", "Al", "Al", "Al"], "cell": [[12.086, 0.0, 0.0], [0.0, 2.991, 0.0], [-1.312045, 0.0, 5.675857]], "positions": [[1.849865, 0.0, 0.624344], [7.892865, 1.4955, 0.624344], [5.657461, 0.0, 1.458695], [11.700461, 1.4955, 1.458695], [9.421759, 0.0, 2.48035], [3.378759, 1.4955, 2.48035], [1.352197, 0.0, 3.195508], [7.395197, 1.4955, 3.195508], [5.116495, 0.0, 4.217162], [-0.926505, 1.4955, 4.217162], [8.92409, 0.0, 5.051513], [2.88109, 1.4955, 5.051513], [7.564778, 0.0, 1.782219], [1.521778, 1.4955, 1.782219], [3.209177, 0.0, 3.893638], [9.252177, 1.4955, 3.893638], [10.729291, 0.0, 1.163551], [4.686291, 1.4955, 1.163551], [0.044665, 0.0, 4.512307], [6.087665, 1.4955, 4.512307]]}, "structure_after_relaxing_A": {"symbols": ["O", "O", "O", "O", "O", "O", "O", "O", "O", "O", "O", "O", "In", "Al", "In", "Al", "Al", "Al", "Al", "Al"], "cell": [[12.086, 0.0, 0.0], [0.0, 2.991, 0.0], [-1.255961, 0.0, 5.712567]], "positions": [[1.679433, 0.0, 0.562755], [7.986186, 1.4955, 0.528185], [5.477153, 0.0, 1.442318], [11.660991, 1.4955, 1.431364], [9.631151, 0.0, 2.598567], [3.258877, 1.4955, 2.265515], [1.198888, 0.0, 3.114], [7.571162, 1.4955, 3.447052], [5.352886, 0.0, 4.270249], [-0.830952, 1.4955, 4.281202], [9.150606, 0.0, 5.149811], [2.843853, 1.4955, 5.184382], [7.579218, 0.0, 1.894667], [1.389314, 1.4955, 1.700812], [3.25082, -0.0, 3.817899], [9.440725, 1.4955, 4.011754], [10.774812, 0.0, 1.185694], [4.594988, 1.4955, 1.118973], [0.055227, 0.0, 4.526872], [6.235051, 1.4955, 4.593594]]}}], "superlattice": {"thicknesses_A": {"β-Al₀.₇₅Ga₁.₂₅O₃": 13.9, "β-Al₁.₅In₀.₅O₃": 14.3}, "atoms_held": [1, 4, 7, 10, 13, 16, 19, 21, 23, 25, 26, 28, 31, 34, 37, 39, 41, 44, 46, 48, 51, 53, 54, 56, 58, 60, 63, 66, 69, 72, 75, 78, 80, 82, 85, 88, 91, 93, 95, 98], "structure_before_relaxing_A": {"symbols": ["O", "O", "O", "O", "O", "O", "O", "O", "O", "O", "O", "O", "O", "O", "O", "O", "O", "O", "O", "O", "O", "O", "O", "O", "O", "O", "O", "O", "O", "O", "Al", "Al", "Al", "Al", "Al", "Al", "Al", "Al", "Ga", "Ga", "Ga", "Ga", "Ga", "Ga", "Ga", "Ga", "Ga", "Ga", "Ga", "Ga", "O", "O", "O", "O", "O", "O", "O", "O", "O", "O", "O", "O", "O", "O", "O", "O", "O", "O", "O", "O", "O", "O", "O", "O", "O", "O", "O", "O", "O", "O", "In", "In", "Al", "Al", "In", "In", "In", "Al", "Al", "Al", "Al", "Al", "Al", "Al", "Al", "Al", "Al", "Al", "Al", "Al"], "cell": [[12.086, 0.0, 0.0], [0.0, 2.991, 0.0], [5.42658, 0.0, 28.189918]], "positions": [[1.835889, 0.0, 0.670861], [12.514082, 0.0, 6.234261], [11.106275, 0.0, 11.797661], [7.821627, 1.4955, 0.634397], [6.41382, 1.4955, 6.197797], [5.006013, 1.4955, 11.761197], [5.668664, 0.0, 1.426288], [4.260857, 0.0, 6.989688], [2.85305, 0.0, 12.553088], [11.758487, 1.4955, 1.457143], [10.35068, 1.4955, 7.020543], [8.942873, 1.4955, 12.583943], [9.334858, 0.0, 2.393443], [7.927051, 0.0, 7.956843], [6.519244, 0.0, 13.520243], [3.313077, 1.4955, 2.437972], [1.90527, 1.4955, 8.001372], [12.583463, 1.4955, 13.564772], [1.347938, 0.0, 3.127194], [12.026131, 0.0, 8.690594], [7.315649, 1.4955, 3.090827], [5.907842, 1.4955, 8.654227], [4.972767, 0.0, 4.112704], [3.56496, 0.0, 9.676104], [11.096893, 1.4955, 4.137924], [9.689086, 1.4955, 9.701324], [8.827507, 0.0, 4.968665], [7.4197, 0.0, 10.532065], [2.811166, 1.4955, 4.903993], [13.489359, 1.4955, 10.467393], [7.50264, 0.0, 1.741779], [6.094833, 0.0, 7.305179], [4.687026, 0.0, 12.868579], [1.508095, 1.4955, 1.780607], [12.186288, 1.4955, 7.344007], [10.778481, 1.4955, 12.907407], [3.153061, 0.0, 3.79119], [13.831254, 0.0, 9.35459], [9.191885, 1.4955, 3.804368], [7.784078, 1.4955, 9.367768], [10.735992, 0.0, 1.164483], [9.328185, 0.0, 6.727883], [7.920378, 0.0, 12.291283], [4.650844, 1.4955, 1.124134], [3.243037, 1.4955, 6.687534], [13.92123, 1.4955, 12.250934], [12.112478, 0.0, 4.449962], [10.704671, 0.0, 10.013362], [5.99441, 1.4955, 4.41607], [4.586603, 1.4955, 9.97947], [9.617935, 0.0, 17.327539], [8.361974, 0.0, 23.040106], [3.838688, 1.4955, 17.292969], [14.668727, 1.4955, 23.005536], [13.415655, 0.0, 18.207102], [12.159694, 0.0, 23.919669], [7.513493, 1.4955, 18.196148], [6.257532, 1.4955, 23.908715], [5.483653, 0.0, 19.363351], [16.313692, 0.0, 25.075918], [11.197379, 1.4955, 19.030299], [9.941418, 1.4955, 24.742866], [10.393351, 0.0, 14.166217], [9.13739, 0.0, 19.878784], [7.881429, 0.0, 25.591351], [4.679625, 1.4955, 14.499269], [15.509664, 1.4955, 20.211836], [14.253703, 1.4955, 25.924403], [14.547349, 0.0, 15.322466], [13.291388, 0.0, 21.035033], [12.035427, 0.0, 26.7476], [8.363511, 1.4955, 15.333419], [7.10755, 1.4955, 21.045986], [5.851589, 1.4955, 26.758553], [6.259069, 0.0, 16.202028], [5.003108, 0.0, 21.914595], [15.833147, 0.0, 27.627162], [12.038316, 1.4955, 16.236599], [10.782355, 1.4955, 21.949166], [9.526394, 1.4955, 27.661733], [15.51772, 0.0, 18.659451], [14.261759, 0.0, 24.372018], [9.327816, 1.4955, 18.465596], [8.071855, 1.4955, 24.178163], [12.445283, 0.0, 14.870116], [11.189322, 0.0, 20.582683], [9.933361, 0.0, 26.29525], [6.549188, 1.4955, 15.063971], [5.293227, 1.4955, 20.776538], [16.123266, 1.4955, 26.489105], [6.627314, 0.0, 17.950478], [5.371353, 0.0, 23.663045], [12.53349, 1.4955, 17.883757], [11.277529, 1.4955, 23.596324], [9.24969, 0.0, 15.579089], [7.993729, 0.0, 21.291656], [6.737768, 0.0, 27.004223], [3.343514, 1.4955, 15.645811], [14.173553, 1.4955, 21.358378], [12.917592, 1.4955, 27.070945]]}, "structure_after_relaxing_A": {"symbols": ["O", "O", "O", "O", "O", "O", "O", "O", "O", "O", "O", "O", "O", "O", "O", "O", "O", "O", "O", "O", "O", "O", "O", "O", "O", "O", "O", "O", "O", "O", "Al", "Al", "Al", "Al", "Al", "Al", "Al", "Al", "Ga", "Ga", "Ga", "Ga", "Ga", "Ga", "Ga", "Ga", "Ga", "Ga", "Ga", "Ga", "O", "O", "O", "O", "O", "O", "O", "O", "O", "O", "O", "O", "O", "O", "O", "O", "O", "O", "O", "O", "O", "O", "O", "O", "O", "O", "O", "O", "O", "O", "In", "In", "Al", "Al", "In", "In", "In", "Al", "Al", "Al", "Al", "Al", "Al", "Al", "Al", "Al", "Al", "Al", "Al", "Al"], "cell": [[12.086, 0.0, 0.0], [0.0, 2.991, 0.0], [5.42658, 0.0, 28.189918]], "positions": [[1.739303, -0.0, 0.56961], [12.514082, 0.0, 6.234261], [11.041699, 0.0, 11.793252], [7.85689, 1.4955, 0.651667], [6.41382, 1.4955, 6.197797], [5.043313, 1.4955, 11.811458], [5.711603, -0.0, 1.431871], [4.260857, 0.0, 6.989688], [2.922078, 0.0, 12.632084], [11.730204, 1.4955, 1.487587], [10.35068, 1.4955, 7.020543], [8.885699, 1.4955, 12.539493], [9.348609, -0.0, 2.39555], [7.927051, 0.0, 7.956843], [6.582778, 0.0, 13.638661], [3.285562, 1.4955, 2.430249], [1.90527, 1.4955, 8.001372], [12.585644, 1.4955, 13.407221], [1.337871, -0.0, 3.107483], [12.026131, 0.0, 8.690594], [7.325271, 1.4955, 3.104045], [5.907842, 1.4955, 8.654227], [4.964897, -0.0, 4.0931], [3.56496, 0.0, 9.676104], [11.095027, 1.4955, 4.16375], [9.689086, 1.4955, 9.701324], [8.827507, 0.0, 4.968665], [7.385622, 0.0, 10.527141], [2.811166, 1.4955, 4.903993], [13.517764, 1.4955, 10.467897], [7.538519, 0.0, 1.77086], [6.094833, 0.0, 7.305179], [4.784021, 0.0, 12.960515], [1.484508, 1.4955, 1.707172], [12.186288, 1.4955, 7.344007], [10.693795, 1.4955, 12.8867], [3.121709, -0.0, 3.786498], [13.831254, 0.0, 9.35459], [9.208968, 1.4955, 3.809898], [7.784078, 1.4955, 9.367768], [10.739328, -0.0, 1.136193], [9.328185, 0.0, 6.727883], [7.875557, 0.0, 12.295231], [4.678826, 1.4955, 1.211728], [3.243037, 1.4955, 6.687534], [14.01883, 1.4955, 12.216904], [12.112478, 0.0, 4.449962], [10.694613, 0.0, 10.008562], [5.99441, 1.4955, 4.41607], [4.60571, 1.4955, 10.007677], [9.595746, -0.0, 17.323258], [8.361974, 0.0, 23.040106], [3.894157, 1.4955, 17.290239], [14.668727, 1.4955, 23.005536], [13.415655, 0.0, 18.207102], [12.155271, 0.0, 23.910175], [7.513493, 1.4955, 18.196148], [6.257886, 1.4955, 23.920706], [5.483653, 0.0, 19.363351], [16.310256, -0.0, 25.059365], [11.197379, 1.4955, 19.030299], [9.951147, 1.4955, 24.758279], [10.45472, 0.0, 14.24419], [9.13739, 0.0, 19.878784], [7.893506, -0.0, 25.597814], [4.656771, 1.4955, 14.333378], [15.509664, 1.4955, 20.211836], [14.24304, 1.4955, 25.928307], [14.605629, -0.0, 15.39234], [13.291388, 0.0, 21.035033], [12.066908, -0.0, 26.76376], [8.321029, 1.4955, 15.290861], [7.10755, 1.4955, 21.045986], [5.85447, 1.4955, 26.781821], [6.211147, -0.0, 16.185756], [5.003108, 0.0, 21.914595], [15.793143, -0.0, 27.537569], [12.026408, 1.4955, 16.269428], [10.782355, 1.4955, 21.949166], [9.511155, 1.4955, 27.684991], [15.51772, 0.0, 18.659451], [14.235593, -0.0, 24.376721], [9.327816, 1.4955, 18.465596], [8.082047, 1.4955, 24.189454], [12.533363, 0.0, 14.94636], [11.189322, 0.0, 20.582683], [9.959278, -0.0, 26.326211], [6.478144, 1.4955, 15.037893], [5.293227, 1.4955, 20.776538], [16.131088, 1.4955, 26.424334], [6.613984, -0.0, 17.944882], [5.371353, 0.0, 23.663045], [12.540712, 1.4955, 17.900578], [11.277529, 1.4955, 23.596324], [9.229358, 0.0, 15.583021], [7.993729, 0.0, 21.291656], [6.763201, -0.0, 27.015178], [3.424949, 1.4955, 15.615517], [14.173553, 1.4955, 21.358378], [12.93611, 1.4955, 27.138329]]}}, "run_times": ["r²SCAN relaxation of a strained layer in the DFT code (20 atoms): 31 s on 16 vCPUs (AMD EPYC).", "r²SCAN bands and permittivity of a strained layer in the DFT code (20 atoms): 77 s on 16 vCPUs (AMD EPYC).", "r²SCAN, HSE06, dielectric-dependent hybrid and spin–orbit levels of a strained layer in the DFT code (20 atoms): 105 s on 16 vCPUs (Intel Xeon).", "r²SCAN relaxation of a strained layer in the DFT code (20 atoms): 25 s on 16 vCPUs (AMD EPYC).", "r²SCAN bands and permittivity of a strained layer in the DFT code (20 atoms): 446 s on 16 vCPUs (Intel Xeon).", "r²SCAN, HSE06, dielectric-dependent hybrid and spin–orbit levels of a strained layer in the DFT code (20 atoms): 54 s on 16 vCPUs (AMD EPYC).", "r²SCAN relaxation of the superlattice (100 atoms): 74 s on 16 vCPUs (AMD EPYC)."]}